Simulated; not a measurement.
{"formula": "Cd3Ge5Cl16", "space_group": "Cm", "property": "relaxed structure and formation energy", "method": {"name": "r²SCAN+rVV10", "program": "dft"}, "notes": ["A learned potential took the relaxation's first steps, and DFT finished it. No distortion of lower symmetry was looked for, except any that an order of spins or orbitals brings, so the crystal may be unstable against one.", "The hull is built from a list of measured and predicted phases of these elements, in the same method. Most of those were relaxed by a learned potential and then loosely by DFT, which in a few left the potential's cell as it was.", "A label such as Cd1 counts that element's sites, in the structure's order.", "The formation energy is relative to hcp Cd, diamond Ge and Cl₂ molecules.", "Our list of phases has no other structure of this formula, so none was compared.", "The gap of a halide in r²SCAN+rVV10 is typically 25 to 35% too narrow, by our tests."], "values": {"formation_energy_eV_per_atom": -1.084, "energy_above_hull_meV_per_atom": 54, "cohesive_energy_eV_per_atom": 2.97, "band_gap_eV": 3.41, "gap_is_direct": false, "least_direct_gap_eV": 3.61, "density_g_per_cm3": 3.2, "volume_Å3_per_atom": 27.37, "magnetic_order": "none", "dimensions_of_bonding": 3, "is_polar": true, "nearest_neighbours_Å": {"Ge–Cl": 2.4, "Cd–Cl": 2.56}, "neighbours": {"Cd1 and Cd2": "6 Cl at 2.56 to 2.75 Å [CdCl₆ octahedron, angles 80 to 98°]", "Ge1": "4 Cl (2 at 2.40, 1 at 2.48 and 1 at 3.04 Å) [GeCl₃ trigonal pyramid; 2 more Cl at 3.14 Å]", "Ge2 and Ge3": "6 Cl (3 at 2.42 to 2.54 and 3 at 2.88 to 3.08 Å)", "Ge4": "6 Cl at 2.41 to 3.07 Å", "Cl1 and Cl5": "1 Ge at 2.48 to 2.52 Å and 2 Cd at 2.72 to 2.75 Å", "Cl2 and Cl7": "2 Ge at 2.62 to 2.79 Å and 1 Cd at 2.58 to 2.72 Å", "Cl3 and Cl6": "3 Ge at 2.54 to 2.88 Å", "Cl4 and Cl8": "2 Cd at 2.56 to 2.57 Å (96 to 100° apart) and 1 Ge at 2.88 to 3.04 Å", "Cl9 and Cl10": "2 Ge (1 at 2.40 to 2.41 and 1 at 3.05 to 3.08 Å) and 1 Cd at 2.62 to 2.63 Å", "Cl11": "2 Ge at 2.42 and 3.07 Å and 1 Cd at 2.66 Å", "Cl12": "1 Ge at 2.42 Å and 1 Cd at 2.63 Å (Ge–Cl–Cd 97°)"}, "shortest_distances_of_other_pairs_Å": {"Cd–Ge": 3.71, "Ge–Ge": 3.71, "Cd–Cd": 3.83}, "lowest_mixture_of_other_formulas": [{"formula": "GeCl4", "space_group": "P2_1/c", "share_of_atoms": 0.521, "formation_energy_eV_per_atom": -1.155, "structure_is_from": "the Materials Project"}, {"formula": "CdCl2", "space_group": "R-3m", "share_of_atoms": 0.375, "formation_energy_eV_per_atom": -1.429, "structure_is_from": "the Materials Project"}, {"formula": "Ge", "share_of_atoms": 0.104}], "energy_above_that_mixture_meV_per_atom": 54}, "structure": {"cell": {"a": 13.562, "b": 7.741, "c": 12.524, "beta": 92.18}, "sites": [["Cd", "2a", 0, 0, 0], ["Cd", "4b", 0.0688, 0.2529, 0.5075], ["Ge", "2a", 0.3064, 0, 0.5062], ["Ge", "2a", 0.4978, 0, 0.256], ["Ge", "2a", 0.8354, 0, 0.7562], ["Ge", "4b", 0.2477, 0.2399, 0.0064], ["Cl", "2a", 0.1554, 0, 0.3888], ["Cl", "2a", 0.1655, 0, 0.8846], ["Cl", "2a", 0.3141, 0, 0.1324], ["Cl", "2a", 0.5066, 0, 0.6237], ["Cl", "2a", 0.6474, 0, 0.3819], ["Cl", "2a", 0.6834, 0, 0.8682], ["Cl", "2a", 0.8486, 0, 0.1189], ["Cl", "2a", 0.9912, 0, 0.6059], ["Cl", "4b", 0.0967, 0.2481, 0.1019], ["Cl", "4b", 0.2387, 0.2244, 0.6134], ["Cl", "4b", 0.4219, 0.278, 0.8588], ["Cl", "4b", 0.4295, 0.2355, 0.3559]], "relaxed_in": "r²SCAN+rVV10", "before_relaxation": {"source": "a calculated one from the Alexandria database", "space_group": "Cm", "cell": {"a": 13.987, "b": 7.903, "c": 13.498, "beta": 93.1}, "sites": [["Cd", "2a", 0, 0, 0], ["Cd", "4b", 0.0729, 0.2479, 0.5059], ["Ge", "2a", 0.3079, 0, 0.5027], ["Ge", "2a", 0.511, 0, 0.2657], ["Ge", "2a", 0.8378, 0, 0.7643], ["Ge", "4b", 0.2463, 0.2366, 0.0018], ["Cl", "2a", 0.1593, 0, 0.3931], ["Cl", "2a", 0.166, 0, 0.8897], ["Cl", "2a", 0.3201, 0, 0.1084], ["Cl", "2a", 0.5134, 0, 0.6076], ["Cl", "2a", 0.6504, 0, 0.382], ["Cl", "2a", 0.6929, 0, 0.856], ["Cl", "2a", 0.8499, 0, 0.1049], ["Cl", "2a", 0.9925, 0, 0.5918], ["Cl", "4b", 0.0989, 0.2471, 0.0904], ["Cl", "4b", 0.2433, 0.226, 0.6006], ["Cl", "4b", 0.4191, 0.2825, 0.8649], ["Cl", "4b", 0.4406, 0.2274, 0.3555]]}}, "notes_on_the_results": {"notes": ["Through its 6 Cl, Cd1 shares edges with 5 Ge, and corners with 2 Ge. Through its 6 Cl, Cd2 shares edges with 2 Cd and 2 Ge, and corners with 3 Ge. Through its 4 to 6 Cl, each Ge shares edges with 1 to 2 Cd and 0 to 3 Ge, and corners with 0 to 4 Cd and 2 to 4 Ge (Ge–Cl–Ge 127 to 136°).", "The crystal's strongest bonds, judged by their lengths, formed layers before its relaxation, and now form a three-dimensional network. A bond that joins them, Ge–Cl, has shortened from 3.32 to 2.88 Å.", "No moments survive from a start with parallel spins.", "The band gap is indirect, from the zone-boundary point k = (0.5, 0.5, 0) to Γ. The least direct gap lies at Γ. Here k is in the reciprocal axes of the conventional cell."], "on_the_method": {"known_error": "On compounds with a large volume per atom in our tests, it missed measured formation enthalpies by 0.06 eV per atom and volumes by 1.7% on average. Its competing phases and elements may have used any of our builds. Put on one zero, their energies agreed within 0.13 meV per atom in nine of ten, but about one magnetic run in fifty ended in another state."}}, "run_times": {"relaxation_and_ground_state": ["The learned potential PET-MAD, first guess at the structure, which DFT may not use (24 atoms): 11 s on 4 vCPUs (AMD EPYC).", "r²SCAN+rVV10 single point (24 atoms, 18 k-points, spin-polarised): 22 s on 16 vCPUs (Intel Xeon).", "r²SCAN+rVV10 relaxation, 3 runs (24 atoms): from 12 s (18 k-points, 2 steps) to 49 s (18 k-points, 12 steps) on 16 vCPUs, summing to 89 s.", "r²SCAN+rVV10 single point with band energies, 2 runs (24 atoms, 18 k-points): 33 s (bands at 44 k-points) and 36 s (bands at 40 k-points) on 16 vCPUs (Intel Xeon).", "Together these used 49 vCPU-minutes."]}}